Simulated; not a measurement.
{"formula": "Sn2O(C4O4)·H2O", "space_group": "C2/m", "property": "orbital make-up of the electronic states", "method": {"name": "r²SCAN+rVV10, with Löwdin's projections of the states", "program": "our DFT code", "known_error": "In our tests on 61 crystals, our DFT code and VASP agreed within 0.05 eV on a centre and 1 point on a share nine times in ten, but another choice of orbitals often changes a share by 10 to 60% of itself, and typically moves a centre by 0.1 eV, or by 0.3 for an early metal's d and 0.7 for a metal's p."}, "notes": ["Our DFT code projects the states on free atoms' orbitals, made orthogonal by Löwdin's method, and our own script averages over energy, so counts and shares are approximate.", "A shell's centre is the mean energy of the middle 80% of its filled states, over all its element's atoms, and its marks are the means around their 10% and 90% points. Its count includes its share of the bonds, so a formally empty shell has one too.", "Energies are from the valence-band top, and states are counted down to −12 eV, or −17 for Sn 5s. A shell may have gaps between its marks, so its centre is a mean and needn't be a level. Weight in a distant band can pull a mark far out, and the centre too.", "The shares of the highest filled and the lowest empty state are means over any states that are degenerate with them. Those within 0.3 eV can differ, since a flatter band nearby can outweigh that state.", "The rest of the states lies in shells that aren't named, such as most elements' outer s, or in no orbital, as between the atoms.", "These states are calculated without spin–orbit coupling, which would split Sn 5p.", "The remaining notes are on the crystal's structure and ground state.", "The gap in r²SCAN+rVV10 is typically 20 to 30% too narrow, by our tests."], "caution": "Some of these results are doubtful; see the notes after them.", "structure": {"cell": {"a": 12.431, "b": 7.805, "c": 8.211, "beta": 120.61}, "sites": [["Sn", "4g", 0, 0.2129, 0], ["Sn", "4i", 0.3091, 0, 0.1587], ["H", "8j", 0.1193, 0.3966, 0.46], ["C", "8j", 0.1163, 0.0936, 0.4726], ["C", "8j", 0.1834, 0.0935, 0.6798], ["O", "4i", 0.1179, 0, 0.0463], ["O", "4i", 0.3448, 0, 0.4594], ["O", "8j", 0.0755, 0.2088, 0.3491], ["O", "8j", 0.2264, 0.2039, 0.8085]], "relaxed_in": "r²SCAN+rVV10", "starting_structure": "a measured one from the Crystallography Open Database"}, "values": {"filled_shells": {"Sn 5s": {"electrons_per_atom": 1.7, "centre_eV": -4.19, "lower_mark_eV": -8.7, "upper_mark_eV": -0.6}, "Sn 5p": {"electrons_per_atom": 1.1, "centre_eV": -3.7, "lower_mark_eV": -8.1, "upper_mark_eV": -0.7}, "H 1s": {"electrons_per_atom": 0.4, "centre_eV": -9.05, "lower_mark_eV": -10.0, "upper_mark_eV": -5.6}, "C 2p": {"electrons_per_atom": 2.2, "centre_eV": -6.91, "lower_mark_eV": -10.8, "upper_mark_eV": -2.0}, "O 2p": {"electrons_per_atom": 4.8, "centre_eV": -5.14, "lower_mark_eV": -9.1, "upper_mark_eV": -1.8}}, "shares_within_0.3_eV_of_the_valence_band_top_percent": {"O 2p": 49, "Sn 5s": 24, "C 2p": 13, "Sn 5p": 11, "the rest": 3}, "shares_within_0.3_eV_of_the_conduction_band_bottom_percent": {"C 2p": 60, "O 2p": 26, "Sn 5p": 9, "Sn 5s": 1, "the rest": 4}, "shares_of_the_highest_filled_state_percent": {"O 2p": 49, "Sn 5s": 26, "C 2p": 13, "Sn 5p": 10, "the rest": 2}, "shares_of_the_lowest_empty_state_percent": {"C 2p": 55, "O 2p": 20, "Sn 5p": 19, "the rest": 6}}, "ground_state": {"method": "r²SCAN+rVV10", "program": "our DFT code", "energy_above_hull_meV_per_atom": 324, "magnetic_order": "none"}, "notes_on_the_results": {"notes": ["What a shell has below the lowest energy that is counted, as in the 2s bands of N, O and F, is left out, so its count can be short. That limit may run through a band here, so the marks and centres of H 1s and C 2p may depend on it."]}, "run_times": {"this_property": ["Our DFT code, r²SCAN+rVV10 single point with density of states (28 atoms, 4×4×4 k-mesh, 648-point k-mesh for the density of states): 51 s on 16 vCPUs (AMD EPYC)."]}}